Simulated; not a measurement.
{"formula": "SrCuAuSn2", "space_group": "I-4m2", "property": "Mössbauer parameters", "of": {"nucleus": "197Au"}, "method": {"name": "r²SCAN", "program": "dft", "known_error": "Those of linear gold(I) were 11 to 38% too small, and those of square-planar gold(III) up to 1.9 mm/s off, most of all where the measured one is near zero."}, "notes": ["Spin–orbit coupling is left out, which can move the gradients at and beside Au and Sn. In our tests it moved some heavy elements' by next to nothing, and Bi's in Bi₂Se₃ by over half.", "The line was fitted to shifts from −1.47 to +2.45 mm/s, so one outside that range may be further off.", "The remaining notes are on the crystal's structure and ground state.", "r²SCAN puts grey tin, the reference for Sn, about 0.1 eV per atom too far below white tin, the metal (against the real difference in Mehl et al., arXiv:2010.07168). So a metal's formation energy can be about 0.1 eV too high for each Sn atom, as our fit to measured intermetallics also finds, with a wide scatter. That changes its energy above the hull only where elemental Sn is a competing phase."], "values": {"sites": {"Au": {"isomer_shift_mm_per_s": null, "quadrupole_splitting_mm_per_s": -0.29, "Vzz_1e21_V_per_m2": -2.73, "asymmetry": 0, "Vzz_axis": "along c"}}}, "structure": {"cell": {"a": 4.645, "c": 11.175}, "sites": [["Sr", "2a", 0, 0, 0], ["Cu", "2c", 0, 0.5, 0.25], ["Au", "2d", 0, 0.5, 0.75], ["Sn", "4e", 0, 0, 0.3716]], "relaxed_in": "r²SCAN", "starting_structure": "a calculated one from the Alexandria database"}, "ground_state": {"method": "r²SCAN", "program": "dft", "energy_above_hull_meV_per_atom": 57, "magnetic_order": "none"}, "notes_on_the_results": {"notes": ["The parameters are for atoms at rest. Velocities are for the γ ray of 77.3 keV. The splitting has the sign of eQVzz, for the ground level's tabulated quadrupole moment Q of +547 mb (Stone, IAEA, INDC(NDS)-0833, 2021).", "At Au the isomer shift comes out as +2.65 mm/s.", "By Löwdin's projections in the DFT code, Au's d orbitals hold 9.65 electrons, and dxy + dx²−y² − (dxz + dyz)/2 − dz² is +0.01, with z along the axis of Vzz. These counts move charge from anions to cations, so they compare only between sites with like neighbours, and to about 0.03 electron. A positive imbalance makes Vzz more positive, but uneven p orbitals, which aren't counted, often outweigh it.", "The isomer shift is against a source in Pt, from the density at the nucleus by a straight line that is fitted to the measured shifts of 12 sites. It misses those by nearly a fifth of their range, so the shift isn't given as a value."]}, "run_times": {"this_property": ["r²SCAN single point with electric field gradients (5 atoms, 3,888 k-points): 82 s on 4 vCPUs (Intel Xeon).", "r²SCAN single point with electric field gradients on a coarser k-mesh as a check (5 atoms, 1,600 k-points): 44 s on 4 vCPUs (Intel Xeon).", "r²SCAN single point (5 atoms, 864 k-points): 34 s on 4 vCPUs (AMD EPYC).", "Together these used 11 vCPU-minutes."]}}